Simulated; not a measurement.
{"formula": "GaP", "space_group": "F-43m", "property": "the elastic constants, and the bulk, shear and Young's moduli", "method": {"name": "small strains, starting from the crystal as relaxed in OFR2", "program": "VASP 6.6.1", "run_in": "OFR2", "as_run": ["VASP strained the relaxed crystal, in OFR2."], "in_general": "The cell is strained slightly along each independent direction, its atoms are relaxed, and the elastic constants are read from the stresses, in the ground state's own method and magnetic order. The moduli are Hill's means for a dense polycrystal at 0 K. They say how a perfect crystal gives at first, and nothing of when it yields or breaks. Our DFT code, VASP or ABINIT gives the forces and stresses, and our own scripts fit the constants to them. Outside our DFT code they also relax the atoms, and they correct VASP's stress for its cutoff."}, "notes": ["VASP strained the relaxed crystal, in OFR2."], "values": {"bulk_modulus_in_GPa": 90, "shear_modulus_in_GPa": 54, "Young's_modulus_in_GPa": 136}, "structure": {"cell": {"a": 5.439}, "sites": [["Ga", "4a", 0, 0, 0], ["P", "4c", 0.25, 0.25, 0.25]], "relaxed_in": "OFR2", "starting_structure": "a measured one from the Crystallography Open Database"}, "notes_on_the_results": {"notes": ["Elastic constants in GPa (atoms relaxed under strains of about 1%): C₁₁ = 141, C₁₂ = 64.6, C₄₄ = 69.2.", "A polycrystal, by Hill's mean: bulk modulus 89.9 GPa, shear modulus 54.4 GPa, Young's modulus 136 GPa, Poisson's ratio 0.25."]}, "run_times": {"this_calculation": ["The learned potential PET-OMat, finite-difference Hessian to precondition DFT's relaxation, 2 runs (2 atoms): 10 s each on 4 vCPUs (AMD EPYC).", "VASP, OFR2 relaxation in a fixed cell for the elastic constants, 2 runs (2 atoms, 432 k-points, 2 steps): 65 to 66 s each on 4 vCPUs (AMD EPYC).", "Together these used 10 vCPU-minutes."]}}